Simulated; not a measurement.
{"formula": "Sc3GeC", "space_group": "Cmcm", "property": "electric field gradients and quadrupole couplings", "method": {"name": "r²SCAN", "program": "dft", "known_error": "In our tests on 74 crystals, none a known magnet or with a U, 83 quadrupole couplings lay typically 10% from the measured ones, but small ones can be far off, and in four salts with nearly degenerate d orbitals Fe's Mössbauer splittings were mostly 1.6 to 3 times too large."}, "notes": ["The gradients are for atoms at rest. Vzz is the tensor's principal value of largest size. A coupling is the size of eQVzz/h, for the isotope's tabulated quadrupole moment Q (Stone, IAEA, INDC(NDS)-0833, 2021). A site's number counts its element's sites in the structure's order.", "The gradients are those of the magnetic state, whose order, uneven filling of the orbitals or slight distortion can give a site a gradient or an asymmetry that the structure's symmetry forbids. Where it makes a site's atoms differ, the largest is given. An NQR line leaves out the hyperfine field of that order, which would split it.", "The remaining notes are on the crystal's structure and ground state.", "r²SCAN can give a metal moments that are too large, or that the real one lacks, and can choose the wrong order."], "caution": "Some of these results are doubtful; see the notes after them.", "structure": {"cell": {"a": 3.403, "b": 11.637, "c": 8.863}, "sites": [["Sc", "4c", 0, 0.0497, 0.25], ["Sc", "8f", 0, 0.3738, 0.0465], ["Ge", "4c", 0, 0.7467, 0.25], ["C", "4a", 0, 0, 0]], "relaxed_in": "r²SCAN", "starting_structure": "a calculated one from the Alexandria database"}, "values": {"sites": {"Sc1": {"Vzz_1e21_V_per_m2": -7.77, "asymmetry": 0.3, "Vzz_axis": "along c", "isotope": "45Sc", "quadrupole_coupling_size_MHz": 41.3, "highest_NQR_line_MHz": 8.78}, "Sc2": {"Vzz_1e21_V_per_m2": 4.07, "asymmetry": 0.24, "Vzz_axis": "at 85° to its shortest bond (to C)", "isotope": "45Sc", "quadrupole_coupling_size_MHz": 21.7, "highest_NQR_line_MHz": 4.61}, "Ge": {"Vzz_1e21_V_per_m2": 11.0, "asymmetry": 0.23, "isotope": "73Ge", "quadrupole_coupling_size_MHz": 52.1, "highest_NQR_line_MHz": 8.64}, "C": {"Vzz_1e21_V_per_m2": 0.25, "asymmetry": 0.38}}}, "ground_state": {"method": "r²SCAN", "program": "dft", "energy_above_hull_meV_per_atom": 49, "magnetic_order": "ferromagnetic", "kind_of_order_is_decided_in_this_method": false}, "notes_on_the_results": {"notes": ["At Ge and C, a coarser mesh of k-points may change the gradient by up to a quarter, or by 0.04 × 10²¹ V/m² where it is small.", "The remaining notes are on the crystal's structure and ground state.", "The crystal lies 49 meV per atom above another structure of this formula, one built by analogy with a form of Sc₃SnC, in space group Pm-3m.", "The magnetic order is undecided, since the lowest states are too close to rank with confidence."]}, "run_times": {"this_property": ["r²SCAN single point with electric field gradients, 2 runs (10 atoms, spin-polarised): 71 s (1,176 k-points) and 2.8 min (2,304 k-points) on 16 vCPUs (Intel Xeon)."]}}